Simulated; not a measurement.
{"formula": "SrMo2O4(PO4)2", "space_group": "P2_1/c", "property": "spin–orbit splittings at the band edges", "method": {"name": "r²SCAN with spin–orbit coupling", "program": "dft", "known_error": "In our tests on 11 semiconductors with no atom heavier than tellurium, r²SCAN's split-off energies were typically 5% under the measured ones (in Carrier and Wei, arXiv:cond-mat/0403409), while its gaps are usually too narrow, and its spin splittings have had only one test against measurement (Sakano et al., arXiv:1205.3005)."}, "notes": ["The bands, and so the gap, were made self-consistent with spin–orbit coupling, with no atom moved.", "The crystal has an inversion, which with time reversal keeps every level twofold, so no band's spins are split.", "Coordinates of k are in the reciprocal axes of the conventional cell.", "The remaining notes are on the crystal's structure and ground state.", "The gap in r²SCAN is typically 20 to 30% too narrow, by our tests."], "structure": {"cell": {"a": 6.345, "b": 12.307, "c": 11.829, "beta": 92.12}, "sites": [["Sr", "4e", 0.0057, 0.1255, 0.236], ["Mo", "4e", 0.2526, 0.1292, 0.5952], ["Mo", "4e", 0.2532, 0.6152, 0.5992], ["P", "4e", 0.243, 0.1231, 0.9583], ["P", "4e", 0.2423, 0.5653, 0.8887], ["O", "4e", 0.0584, 0.0827, 0.8799], ["O", "4e", 0.066, 0.6478, 0.9106], ["O", "4e", 0.1927, 0.0458, 0.4384], ["O", "4e", 0.2153, 0.6341, 0.4566], ["O", "4e", 0.2315, 0.2457, 0.9717], ["O", "4e", 0.2406, 0.0642, 0.0719], ["O", "4e", 0.233, 0.743, 0.6547], ["O", "4e", 0.2363, 0.0092, 0.6673], ["O", "4e", 0.2589, 0.5436, 0.7617], ["O", "4e", 0.2758, 0.225, 0.6998], ["O", "4e", 0.446, 0.0929, 0.8958], ["O", "4e", 0.4477, 0.6154, 0.9391]], "relaxed_in": "r²SCAN", "starting_structure": "a calculated one from the Open Quantum Materials Database"}, "values": {"r²SCAN_gap_without_the_coupling_eV": 3.0, "r²SCAN_gap_with_the_coupling_eV": 2.99, "valence_top_at": "Γ", "conduction_bottom_at": "near k = (0.33, 0, 0)", "valence_spin_splitting_meV": 0, "valence_spin_splitting_coefficient_α_eV_Å": 0, "conduction_spin_splitting_meV": 0, "conduction_spin_splitting_coefficient_α_eV_Å": 0}, "ground_state": {"method": "r²SCAN", "program": "dft", "energy_above_hull_meV_per_atom": 0, "magnetic_order": "none"}, "notes_on_the_results": {"notes": ["Without the coupling, neither edge is a threefold level that lies clear of the other bands, so no split-off energy is given."]}, "run_times": {"this_property": ["r²SCAN+SOC single point with band energies (68 atoms, 12 k-points, with a search for the band edges over many further k-points): 59 s on 16 vCPUs (AMD EPYC)."]}}